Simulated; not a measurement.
{"formula": "KPb2Cl5", "space_group": "P2_1/c", "property": "the optical frequencies, with the atoms that move in each", "method": {"name": "lattice dynamics at Γ, starting from the crystal as relaxed in optB88-vdW", "program": "VASP 6.6.1", "run_in": "optB88-vdW", "as_run": ["VASP calculated the vibrations at Γ from displacements in optB88-vdW, for the relaxed crystal."], "in_general": "The harmonic frequencies at the zone centre of the primitive cell are calculated in the ground state's own method and magnetic order, for a metal or an insulator. They leave out the longitudinal shift, anharmonicity and the rest of the zone, so they can't show that a crystal is stable. Against 15 or more crystals' measurements, r²SCAN's and HSE06's highest frequency was typically 2 or 3% off, more if soft. Our DFT code gives the force constants, or VASP the forces on displaced atoms, from which our own scripts take them. The scripts impose the crystal's symmetry and the acoustic sum rule, and find the modes."}, "notes": ["VASP calculated the vibrations at Γ from displacements in optB88-vdW, for the relaxed crystal."], "structure": {"cell": {"a": 8.844, "b": 7.932, "c": 12.525, "beta": 90.03}, "sites": [["K", "4e", 0.0085, 0.0507, 0.3297], ["Pb", "4e", 0.2446, 0.5678, 0.4935], ["Pb", "4e", 0.5059, 0.0139, 0.3246], ["Cl", "4e", 0.0417, 0.1796, 0.0854], ["Cl", "4e", 0.2628, 0.6887, 0.7211], ["Cl", "4e", 0.2697, 0.1576, 0.8114], ["Cl", "4e", 0.2743, 0.5388, 0.9986], ["Cl", "4e", 0.4581, 0.167, 0.0985]], "relaxed_in": "optB88-vdW", "starting_structure": "a measured one from the Crystallography Open Database"}, "values": {"lowest_optical_vibration_at_Γ_in_cm⁻¹": 33, "highest_vibration_at_Γ_without_the_longitudinal_shift_in_cm⁻¹": 214}, "notes_on_the_results": {"notes": ["Optical vibrations at Γ in cm⁻¹, each with the element that has the largest share of its kinetic energy: 33 (83% Pb), 34 (95% Pb), 34 (87% Pb), 37 (94% Pb), 37 (90% Pb), 39 (85% Pb), 39 (88% Pb), 40 (58% Pb), 43 (90% Pb), 45 (48% Pb), 45 (82% Pb), 46 (81% Pb), 50 (81% Pb), 50 (82% Pb), 53 (56% Cl), 56 (64% Pb), 56 (72% Pb), 57 (74% Pb), 62 (78% Pb), 66 (49% Cl), 67 (75% Pb), 67 (57% Pb), 75 (60% Cl), 75 (35% Pb), 76 (64% Cl), 76 (59% K), 77 (60% Pb), 79 (66% Cl), 80 (46% Cl), 82 (83% Cl), 82 (76% Cl), 88 (55% Pb), 92 (60% Cl), 92 (79% Cl), 93 (54% K), 94 (58% K), 99 (49% Cl), 100 (60% Cl), 102 (76% Cl), 103 (61% Cl), 106 (70% Cl), 109 (50% Cl), 111 (51% Cl), 111 (50% Cl), 111 (62% Cl), 112 (85% Cl), 113 (76% Cl), 114 (65% Cl), 117 (60% Cl), 117 (76% Cl), 120 (66% K), 120 (86% Cl), 123 (84% Cl), 126 (49% K), 126 (91% Cl), 128 (84% Cl), 128 (86% Cl), 130 (69% Cl), 133 (93% Cl), 133 (96% Cl), 134 (72% Cl), 136 (94% Cl), 137 (95% Cl), 140 (96% Cl), 140 (90% Cl), 143 (91% Cl), 145 (94% Cl), 146 (97% Cl), 150 (92% Cl), 152 (94% Cl), 154 (97% Cl), 156 (95% Cl), 156 (96% Cl), 157 (87% Cl), 159 (96% Cl), 159 (95% Cl), 164 (95% Cl), 164 (97% Cl), 165 (95% Cl), 166 (96% Cl), 172 (95% Cl), 173 (93% Cl), 176 (95% Cl), 177 (94% Cl), 187 (94% Cl), 193 (94% Cl), 194 (95% Cl), 195 (98% Cl), 202 (96% Cl), 206 (97% Cl), 209 (92% Cl), 212 (97% Cl), 214 (99% Cl). In a polar crystal these are the transverse frequencies.", "Each element's frequency in cm⁻¹, if one of its atoms moved in every primitive cell, all in step, with the other atoms held, as a root mean square over sites and directions: K 102, Pb 68 and Cl 141. The root mean square of all the frequencies at Γ, with the three acoustic ones as zero, is 122 cm⁻¹."]}, "run_times": {"this_calculation": ["VASP, optB88-vdW forces in one displaced cell for Γ phonons, 48 runs (32 atoms, 12 k-points): 4.8 to 19 min each on 16 vCPUs, summing to 6.3 h."]}}